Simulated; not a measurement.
{"formula": "CoSi2", "space_group": "Fm-3m", "property": "sound speeds, the Debye temperature, and rough estimates of the thermal conductivity", "method": {"name": "Christoffel's equation for sound, starting from the crystal as relaxed in PBEsol", "program": "dft", "run_in": "PBEsol", "by_quantity": ["Debye temperature, longitudinal speed of sound, transverse speed of sound: PBEsol, from the elastic constants"], "in_general": "The elastic constants, from strained cells in the ground state's own method, give the speeds and the Debye temperature. Cahill's model gives the conductivity of a glass, and Slack's formula a rough one for the crystal, with no scattering calculated and the anharmonicity guessed from Poisson's ratio. In our test on 51 measured crystals, with r²SCAN's elastic constants, Slack's was typically off by a factor of 2.6, either way. The ground state's own program gives the stresses. Our own scripts fit the elastic constants to them, and apply the published formulas."}, "structure": {"cell": {"a": 5.312}, "sites": [["Co", "4a", 0, 0, 0], ["Si", "8c", 0.25, 0.25, 0.25]], "relaxed_in": "PBEsol", "starting_structure": "a measured one from the Crystallography Open Database"}, "values": {"longitudinal_sound_speed_of_a_polycrystal_in_km/s": 7.62, "shear_sound_speed_of_a_polycrystal_in_km/s": 3.83, "Debye_mean_of_the_sound_speeds_in_km/s": 4.27, "highest_sound_speed_in_any_direction_in_km/s": 7.97, "lowest_sound_speed_in_any_direction_in_km/s": 3.18, "acoustic_impedance_of_a_polycrystal_in_MRayl": 38.8, "Debye_temperature_from_the_elastic_constants_in_K": 548, "least_lattice_thermal_conductivity_at_300_K_by_Cahill's_model_in_W/(m_K)": 1.24, "lattice_thermal_conductivity_at_300_K_by_Slack's_formula_in_W/(m_K)": null}, "notes_on_the_results": {"notes": ["Sound, from the elastic constants by the DFT code's PBEsol: in a polycrystal 7.62 km/s lengthwise and 3.83 in shear, from a bulk modulus of 196 GPa, a shear modulus of 74.9 GPa and a density of 5.10 g/cm³. Its acoustic impedance is 38.8 MRayl.", "The three waves' speeds in km/s are 7.21, 4.34 and 4.34 along a. Over all directions they range from 3.18 to 7.97.", "Debye temperature: 548 K, from a mean speed of 4.27 km/s, which is over the single crystal's directions and weights the slowest waves most.", "Cahill's model gives 1.24 W/(m K) at 300 K for the conductivity that its lattice would have as a glass, which is roughly the least that it could have.", "In PBEsol it is a metal, whose electrons carry and scatter heat, so Slack's estimate is left out."]}, "run_times": {"this_calculation": ["PBEsol relaxation in a fixed cell for the elastic constants, 2 runs (3 atoms, 20×20×20 k-mesh, 4 steps): 8 to 9 s each on 16 vCPUs (AMD EPYC)."]}}